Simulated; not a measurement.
{"subject": "A step of wet etching: the Si–O bond of SiF₃–OSi(OH)₃, attacked in water by HF, with 6 further water molecules", "context": "The cluster is a free molecule that stands for one site of SiO₂, with no lattice to hold it. The etchant is met in dilute HF. Clusters and etchants are crossed systematically, so this needn't be a workable etch, and one step's rate isn't a film's etch rate.", "cluster_smiles": "O[Si](O)(O)[O:2][Si:1](F)(F)F", "etchant_smiles": "[FH:3]", "numbered_atoms": "1 is the centre, 2 leaves it, and 3 or an atom like it attacks. Protons on N, O, S and halogens are free to move, so the names are of the starting forms.", "total_charge": 0, "method": {"search": "A learned potential (OrbMol-v2), with a correction for the solvent that we fitted to DFT, searched at random for the complexes, intermediates and saddles, with protons passing directly or by way of the other molecules. It kept only paths on which the named etchant breaks the named bond, though a water may bind the centre too, and which leave the cluster's other bonds whole. So an attack by another of the molecules, on another bond or on a capping group may be faster. Most of that search ran on a quicker network that we taught to copy the potential, which then refined the lowest. All structures are closed shells, so no path by way of radicals, or of the solid's own electrons and holes, was searched.", "structures_and_vibrations": "B3LYP-D4 in PySCF, in a C-PCM continuum of water with SMD's radii (but at least 2 Å for metals), then converged the lowest candidates, followed each saddle downhill to both its ends by relaxations in short steps, and gave the vibrations, by differences of its forces. Its basis is def2-SVP on H to F, and def2-TZVP on heavier atoms without the main groups' f functions, with diffuse functions on N, chalcogens and halogens. Every structure, vibration and energy here is from DFT or beyond. ", "energies": "Final energies are single points by PySCF, in the def2-TZVPD basis with density fitting, in SMD's continuum of water at 25 °C, with SMD18's radii for Br and I and at least 2 Å for each metal. Elements past Kr have def2's scalar-relativistic core potentials, and there is no other relativity, no spin–orbit coupling and no counterpoise correction. The second continuum is C-PCM, with 1.2 times the van der Waals radii (1.32 Å for H, and at least 2.4 Å for metals) and no surface tensions. The values in a vacuum are on the same structures. There most ions with two or more negative charges don't bind their last electrons, which only the basis holds in. CCSD(T) is a composite estimate of its basis limit in a vacuum, with ωB97M-V's solvation energy added: Hartree–Fock in quadruple zeta, MP2's correlation extrapolated from triple and quadruple zeta (both by PySCF), and Psi4's DLPNO-CCSD(T) less its local MP2 in triple zeta, with its normal cut-offs, but for a tight one on pairs and looser ones on triples. The bases are jun-cc-pV(n+d)Z for H, B to F and Al to Cl, cc-pwCVnZ for the d block, and aug-cc-pwCVnZ less its highest diffuse shell for the heavier p block, with core potentials from Cu on. The d block's outer cores and the heavier p block's d shells are correlated, and other cores are frozen. On 14 small reactions of ours, the local approximation was 0.014 eV (0.6% of their mean size) from canonical CCSD(T) on average, and at most 0.04 eV (3%), and bound every complex a little too weakly.", "charges_and_bond_orders": "Charges, Wiberg's bond orders (both in intrinsic atomic orbitals) and frontier levels are ωB97M-V's in SMD. Atoms are numbered by their lines in that point's own structure, and angles are in degrees.", "free_energies": "A free energy adds to each method's energy the zero-point and thermal terms of a rigid rotor and harmonic oscillator, with Grimme's free-rotor entropy for soft modes, at 1 mol/L. Each state is the lowest arrangement that was found for it, with no symmetry number or entropy of conformers, so values are for one bond. Changes of conformer and of hydrogen bonds, the moves of protons away from an intermediate's centre or within the reactants' and products' complexes, and a metal's uptake of water are all taken to be fast.", "barriers_and_rates": "The barrier is the largest rise in free energy along the path, from the separate reactants, their complex, or any intermediate that is reached before that rise's top. B3LYP-D4, with estimated thermal terms, judges which minima off the path are so reached. But where such a minimum seemed deep enough to raise the barrier, and its way in lay within about 30 kJ/mol of that top, ωB97M-V at 25 °C settles it for all methods. Every method's barrier is along the path that is lowest by ωB97M-V, which needn't be its own lowest. Rates are Eyring's, with no tunnelling or recrossing. The continuum is that of pure water at 25 °C at every temperature, which is a rough stand-in for a hot or concentrated bath, and its own entropy is counted in the energy. Bringing molecules together costs a gas's entropy here, so a barrier from the separate reactants probably grows too fast with temperature, by roughly 15 kJ/mol in 100 K, and these rates give no reliable activation energy."}, "known_errors": "These calculations missed their check against measurements, in every method. On 31 measured rates of molecules in water, ωB97M-V's barriers are 13 kJ/mol (17%) off on average, which is over a hundredfold in rate. It orders 49 of 53 clearly different pairs of molecules' rates rightly, but its differences are about as far off as the measured ones are large. Against 19 etch rates of Si, Ge and their compounds, each taken as one site's barrier, it's 27 kJ/mol (30%) off, and orders only 16 of 21 clear pairs rightly, so it doesn't predict selectivities. Its 22 activation energies are 30 kJ/mol (51%) too low on average. No molecule tested an oxidation, fluoride's attack on Si, or any bond of Si or Ge but Si–O, and nothing tested HfO₂, ZrO₂, a low-k film or any III–V compound but AlN. For Si–O bonds, ωB97M-V's barriers are 13 kJ/mol (19%) too high on average for four methylsiloxanes with H₃O⁺ and OH⁻, but 30 (30%) too low against six etch rates of silica. In our own tests, three new searches in place of the one, with an earlier and less thorough way of following them up, moved 102 barriers by 4 kJ/mol (6%) on average, 13 of them by over 10, and by at most 26. Converging and vibrating the structures again in a triple-zeta basis on every atom moved 21 smaller cases' barriers by 1.2 kJ/mol (1.4%) on average, and by at most 4. The forces leave out the grid's response. Adding it, on a finer grid, moved 34 structures' free energies by 0.3 kJ/mol on average (0.4% of a typical barrier), and by at most 3.", "separate_reactants": {"about": "The zero of every level is the cluster alone at 1 mol/L, and the etchant together with its waters at 1 mol/L, each in the continuum.", "cluster": {"centre": "Si6", "centre's_charge": 2.16, "centre's_neighbours": [{"atoms": "Si6–O5", "group": "O(Si), which leaves", "length_ang": 1.58, "bond_order": 0.79, "charge": -1.03, "hydrogen_bonds_accepted": 0}, {"atoms": "Si6–F7", "group": "F", "length_ang": 1.584, "bond_order": 0.66, "charge": -0.57, "hydrogen_bonds_accepted": 0, "angle_from_the_leaving_atom": 112}, {"atoms": "Si6–F8", "group": "F", "length_ang": 1.582, "bond_order": 0.67, "charge": -0.57, "hydrogen_bonds_accepted": 0, "angle_from_the_leaving_atom": 111}, {"atoms": "Si6–F9", "group": "F", "length_ang": 1.584, "bond_order": 0.66, "charge": -0.57, "hydrogen_bonds_accepted": 0, "angle_from_the_leaving_atom": 112}], "highest_filled_eV": -11.769, "lowest_empty_eV": 0.443, "imaginary_modes_counted_as_real_per_cm": ["36i"]}, "etchant_with_its_waters": {"molecules": "HF + 6 H₂O", "highest_filled_eV": -11.589}}, "mechanism": "associative: the centre takes a new group, and the bond breaks afterwards", "lowest_path_found": [{"point": "the reactants' complex", "molecules": "Si₂H₃O₄F₃ + HF + 6 H₂O", "free_energy_at_25_C_kJ_per_mol": {"ωB97M-V": 10.9, "PBE0-D3(BJ)": 12.5, "r²SCAN-D4": 4.7, "LC-ωPBE-D3(BJ)": 17.3, "ωB97M-V in C-PCM": 17.4}, "energy_without_thermal_terms_by_ωB97M-V_kJ_per_mol": -62.8, "centre": "Si6", "centre's_charge": 2.13, "centre's_neighbours": [{"atoms": "Si6–O5", "group": "O(Si), which leaves", "length_ang": 1.573, "bond_order": 0.8, "charge": -1.02, "hydrogen_bonds_accepted": 0}, {"atoms": "Si6–F7", "group": "F", "length_ang": 1.587, "bond_order": 0.66, "charge": -0.57, "hydrogen_bonds_accepted": 0, "angle_from_the_leaving_atom": 113}, {"atoms": "Si6–F8", "group": "F", "length_ang": 1.589, "bond_order": 0.65, "charge": -0.57, "hydrogen_bonds_accepted": 0, "angle_from_the_leaving_atom": 112}, {"atoms": "Si6–F9", "group": "F", "length_ang": 1.583, "bond_order": 0.66, "charge": -0.56, "hydrogen_bonds_accepted": 0, "angle_from_the_leaving_atom": 113}]}, {"point": "saddle 1", "what": "Between the two ends of its descents, Si6–F10 forms and H20 moves from F10 to O15.", "unstable_mode_per_cm": "83i", "that_mode_mostly_changes": ["Si6–F10", "F10–H20"], "free_energy_at_25_C_kJ_per_mol": {"ωB97M-V": 23.5, "PBE0-D3(BJ)": 26.2, "r²SCAN-D4": 14.5, "LC-ωPBE-D3(BJ)": 29.7, "ωB97M-V in C-PCM": 36.4}, "energy_without_thermal_terms_by_ωB97M-V_kJ_per_mol": -57.2, "centre": "Si6", "centre's_charge": 2.1, "centre's_neighbours": [{"atoms": "Si6–O5", "group": "O(Si), which leaves", "length_ang": 1.578, "bond_order": 0.78, "charge": -1.02, "hydrogen_bonds_accepted": 0}, {"atoms": "Si6–F7", "group": "F", "length_ang": 1.607, "bond_order": 0.62, "charge": -0.59, "hydrogen_bonds_accepted": 0, "angle_from_the_leaving_atom": 106}, {"atoms": "Si6–F8", "group": "F", "length_ang": 1.587, "bond_order": 0.66, "charge": -0.57, "hydrogen_bonds_accepted": 0, "angle_from_the_leaving_atom": 116}, {"atoms": "Si6–F9", "group": "F", "length_ang": 1.588, "bond_order": 0.66, "charge": -0.57, "hydrogen_bonds_accepted": 0, "angle_from_the_leaving_atom": 117}, {"atoms": "Si6–F10", "group": "F", "length_ang": 2.527, "bond_order": 0.12, "charge": -0.62, "hydrogen_bonds_accepted": 2, "angle_from_the_leaving_atom": 80}], "other_changing_bonds": [{"atoms": "F10–H20", "length_ang": 1.261, "bond_order": 0.31}, {"atoms": "O15–H20", "length_ang": 1.111, "bond_order": 0.52}], "other_imaginary_modes_counted_as_real_per_cm": ["47i"]}, {"point": "intermediate 1", "what": "an adduct", "molecules": "Si₂H₃O₄F₄⁻ + H₃O⁺ + 5 H₂O", "free_energy_at_25_C_kJ_per_mol": {"ωB97M-V": -17.8, "PBE0-D3(BJ)": -16.1, "r²SCAN-D4": -23.8, "LC-ωPBE-D3(BJ)": -13.2, "ωB97M-V in C-PCM": -1.6}, "energy_without_thermal_terms_by_ωB97M-V_kJ_per_mol": -105.2, "centre": "Si6", "centre's_charge": 2.05, "centre's_neighbours": [{"atoms": "Si6–O5", "group": "O(Si), which leaves", "length_ang": 1.647, "bond_order": 0.69, "charge": -1.03, "hydrogen_bonds_accepted": 0}, {"atoms": "Si6–F7", "group": "F", "length_ang": 1.631, "bond_order": 0.61, "charge": -0.6, "hydrogen_bonds_accepted": 0, "angle_from_the_leaving_atom": 121}, {"atoms": "Si6–F8", "group": "F", "length_ang": 1.642, "bond_order": 0.58, "charge": -0.59, "hydrogen_bonds_accepted": 1, "angle_from_the_leaving_atom": 120}, {"atoms": "Si6–F9", "group": "F", "length_ang": 1.71, "bond_order": 0.49, "charge": -0.61, "hydrogen_bonds_accepted": 1, "angle_from_the_leaving_atom": 91}, {"atoms": "Si6–F10", "group": "F", "length_ang": 1.692, "bond_order": 0.52, "charge": -0.64, "hydrogen_bonds_accepted": 0, "angle_from_the_leaving_atom": 93}]}, {"point": "saddle 2", "what": "Between the two ends of its descents, Si6–O11 forms.", "unstable_mode_per_cm": "66i", "that_mode_mostly_changes": ["Si6–O11"], "free_energy_at_25_C_kJ_per_mol": {"ωB97M-V": 3.2, "PBE0-D3(BJ)": 10.6, "r²SCAN-D4": -0.6, "LC-ωPBE-D3(BJ)": 11.2, "ωB97M-V in C-PCM": 17.3}, "energy_without_thermal_terms_by_ωB97M-V_kJ_per_mol": -85.7, "centre": "Si6", "centre's_charge": 2.03, "centre's_neighbours": [{"atoms": "Si6–O5", "group": "O(Si), which leaves", "length_ang": 1.678, "bond_order": 0.64, "charge": -1.03, "hydrogen_bonds_accepted": 0}, {"atoms": "Si6–F7", "group": "F", "length_ang": 1.655, "bond_order": 0.58, "charge": -0.61, "hydrogen_bonds_accepted": 0, "angle_from_the_leaving_atom": 153}, {"atoms": "Si6–F8", "group": "F", "length_ang": 1.632, "bond_order": 0.58, "charge": -0.61, "hydrogen_bonds_accepted": 0, "angle_from_the_leaving_atom": 105}, {"atoms": "Si6–F9", "group": "F", "length_ang": 1.689, "bond_order": 0.53, "charge": -0.63, "hydrogen_bonds_accepted": 0, "angle_from_the_leaving_atom": 91}, {"atoms": "Si6–F10", "group": "F", "length_ang": 1.699, "bond_order": 0.51, "charge": -0.6, "hydrogen_bonds_accepted": 1, "angle_from_the_leaving_atom": 88}, {"atoms": "Si6–O11", "group": "OH₂", "length_ang": 2.757, "bond_order": 0.08, "charge": -0.73, "hydrogen_bonds_accepted": 1, "angle_from_the_leaving_atom": 78}]}, {"point": "intermediate 2", "what": "an adduct", "molecules": "Si₂H₅O₅F₄⁻ + H₃O⁺ + 4 H₂O", "free_energy_at_25_C_kJ_per_mol": {"ωB97M-V": -13.3, "PBE0-D3(BJ)": -3.0, "r²SCAN-D4": -17.4, "LC-ωPBE-D3(BJ)": -8.5, "ωB97M-V in C-PCM": 3.0}, "energy_without_thermal_terms_by_ωB97M-V_kJ_per_mol": -104.1, "centre": "Si6", "centre's_charge": 1.97, "centre's_neighbours": [{"atoms": "Si6–O5", "group": "O(Si), which leaves", "length_ang": 1.714, "bond_order": 0.57, "charge": -1.04, "hydrogen_bonds_accepted": 0}, {"atoms": "Si6–F7", "group": "F", "length_ang": 1.687, "bond_order": 0.53, "charge": -0.64, "hydrogen_bonds_accepted": 0, "angle_from_the_leaving_atom": 173}, {"atoms": "Si6–F8", "group": "F", "length_ang": 1.73, "bond_order": 0.47, "charge": -0.6, "hydrogen_bonds_accepted": 1, "angle_from_the_leaving_atom": 89}, {"atoms": "Si6–F9", "group": "F", "length_ang": 1.699, "bond_order": 0.51, "charge": -0.6, "hydrogen_bonds_accepted": 1, "angle_from_the_leaving_atom": 95}, {"atoms": "Si6–F10", "group": "F", "length_ang": 1.704, "bond_order": 0.5, "charge": -0.63, "hydrogen_bonds_accepted": 1, "angle_from_the_leaving_atom": 92}, {"atoms": "Si6–O11", "group": "OH₂", "length_ang": 1.889, "bond_order": 0.4, "charge": -0.7, "hydrogen_bonds_accepted": 0, "angle_from_the_leaving_atom": 88}]}, {"point": "saddle 3", "what": "Between the two ends of its descents, H24 moves from O12 to O5.", "unstable_mode_per_cm": "523i", "that_mode_mostly_changes": ["O12–H24", "O5–H24"], "free_energy_at_25_C_kJ_per_mol": {"ωB97M-V": -11.8, "PBE0-D3(BJ)": -1.1, "r²SCAN-D4": -16.7, "LC-ωPBE-D3(BJ)": -8.3, "ωB97M-V in C-PCM": 2.0}, "energy_without_thermal_terms_by_ωB97M-V_kJ_per_mol": -90.7, "centre": "Si6", "centre's_charge": 1.99, "centre's_neighbours": [{"atoms": "Si6–O5", "group": "OH(Si), which leaves", "length_ang": 1.856, "bond_order": 0.43, "charge": -0.92, "hydrogen_bonds_accepted": 0}, {"atoms": "Si6–F7", "group": "F", "length_ang": 1.694, "bond_order": 0.5, "charge": -0.62, "hydrogen_bonds_accepted": 0, "angle_from_the_leaving_atom": 88}, {"atoms": "Si6–F8", "group": "F", "length_ang": 1.673, "bond_order": 0.52, "charge": -0.64, "hydrogen_bonds_accepted": 0, "angle_from_the_leaving_atom": 88}, {"atoms": "Si6–F9", "group": "F", "length_ang": 1.677, "bond_order": 0.54, "charge": -0.64, "hydrogen_bonds_accepted": 0, "angle_from_the_leaving_atom": 178}, {"atoms": "Si6–F10", "group": "F", "length_ang": 1.677, "bond_order": 0.54, "charge": -0.64, "hydrogen_bonds_accepted": 0, "angle_from_the_leaving_atom": 89}, {"atoms": "Si6–O11", "group": "OH₂", "length_ang": 1.859, "bond_order": 0.42, "charge": -0.71, "hydrogen_bonds_accepted": 0, "angle_from_the_leaving_atom": 89}], "other_changing_bonds": [{"atoms": "O5–H24", "length_ang": 1.193, "bond_order": 0.42}, {"atoms": "O12–H24", "length_ang": 1.223, "bond_order": 0.4}]}, {"point": "intermediate 3", "what": "an adduct", "molecules": "Si₂H₆O₅F₄ + 5 H₂O", "free_energy_at_25_C_kJ_per_mol": {"ωB97M-V": -18.1, "PBE0-D3(BJ)": -3.5, "r²SCAN-D4": -20.0, "LC-ωPBE-D3(BJ)": -9.6, "ωB97M-V in C-PCM": -5.3}, "energy_without_thermal_terms_by_ωB97M-V_kJ_per_mol": -105.9, "centre": "Si6", "centre's_charge": 1.99, "centre's_neighbours": [{"atoms": "Si6–O5", "group": "OH(Si), which leaves", "length_ang": 1.906, "bond_order": 0.39, "charge": -0.86, "hydrogen_bonds_accepted": 0}, {"atoms": "Si6–F7", "group": "F", "length_ang": 1.666, "bond_order": 0.55, "charge": -0.63, "hydrogen_bonds_accepted": 0, "angle_from_the_leaving_atom": 179}, {"atoms": "Si6–F8", "group": "F", "length_ang": 1.689, "bond_order": 0.52, "charge": -0.61, "hydrogen_bonds_accepted": 1, "angle_from_the_leaving_atom": 88}, {"atoms": "Si6–F9", "group": "F", "length_ang": 1.669, "bond_order": 0.53, "charge": -0.64, "hydrogen_bonds_accepted": 0, "angle_from_the_leaving_atom": 87}, {"atoms": "Si6–F10", "group": "F", "length_ang": 1.687, "bond_order": 0.51, "charge": -0.62, "hydrogen_bonds_accepted": 1, "angle_from_the_leaving_atom": 88}, {"atoms": "Si6–O11", "group": "OH₂", "length_ang": 1.825, "bond_order": 0.46, "charge": -0.71, "hydrogen_bonds_accepted": 0, "angle_from_the_leaving_atom": 88}]}, {"point": "saddle 4", "what": "Between the two ends of its descents, Si6–O5 breaks and H21 moves from O11 to O15.", "unstable_mode_per_cm": "47i", "that_mode_mostly_changes": ["O5–Si6"], "free_energy_at_25_C_kJ_per_mol": {"ωB97M-V": 7.1, "PBE0-D3(BJ)": 17.0, "r²SCAN-D4": 4.7, "LC-ωPBE-D3(BJ)": 15.6, "ωB97M-V in C-PCM": 23.3}, "energy_without_thermal_terms_by_ωB97M-V_kJ_per_mol": -75.7, "centre": "Si6", "centre's_charge": 2.03, "centre's_neighbours": [{"atoms": "Si6–O5", "group": "OH(Si), which leaves", "length_ang": 2.797, "bond_order": 0.07, "charge": -0.91, "hydrogen_bonds_accepted": 0}, {"atoms": "Si6–F7", "group": "F", "length_ang": 1.632, "bond_order": 0.59, "charge": -0.61, "hydrogen_bonds_accepted": 0, "angle_from_the_leaving_atom": 175}, {"atoms": "Si6–F8", "group": "F", "length_ang": 1.669, "bond_order": 0.55, "charge": -0.59, "hydrogen_bonds_accepted": 1, "angle_from_the_leaving_atom": 73}, {"atoms": "Si6–F9", "group": "F", "length_ang": 1.673, "bond_order": 0.54, "charge": -0.63, "hydrogen_bonds_accepted": 0, "angle_from_the_leaving_atom": 82}, {"atoms": "Si6–F10", "group": "F", "length_ang": 1.691, "bond_order": 0.51, "charge": -0.61, "hydrogen_bonds_accepted": 1, "angle_from_the_leaving_atom": 87}, {"atoms": "Si6–O11", "group": "OH", "length_ang": 1.686, "bond_order": 0.66, "charge": -0.86, "hydrogen_bonds_accepted": 1, "angle_from_the_leaving_atom": 77}], "other_changing_bonds": [{"atoms": "O11–H21", "length_ang": 1.487, "bond_order": 0.2}, {"atoms": "O15–H21", "length_ang": 1.042, "bond_order": 0.62}]}, {"point": "the products' complex", "molecules": "SiHOF₄⁻ + SiH₄O₄ + H₃O⁺ + 4 H₂O", "free_energy_at_25_C_kJ_per_mol": {"ωB97M-V": -2.4, "PBE0-D3(BJ)": 1.0, "r²SCAN-D4": -7.7, "LC-ωPBE-D3(BJ)": 3.8, "ωB97M-V in C-PCM": 16.4}, "energy_without_thermal_terms_by_ωB97M-V_kJ_per_mol": -86.5, "centre": "Si6", "centre's_charge": 2.05, "centre's_neighbours": [{"atoms": "Si6–O5", "group": "OH(Si), which leaves", "length_ang": 3.945, "bond_order": 0, "charge": -0.94, "hydrogen_bonds_accepted": 0}, {"atoms": "Si6–F7", "group": "F", "length_ang": 1.631, "bond_order": 0.6, "charge": -0.6, "hydrogen_bonds_accepted": 0}, {"atoms": "Si6–F8", "group": "F", "length_ang": 1.647, "bond_order": 0.57, "charge": -0.58, "hydrogen_bonds_accepted": 1}, {"atoms": "Si6–F9", "group": "F", "length_ang": 1.682, "bond_order": 0.53, "charge": -0.64, "hydrogen_bonds_accepted": 0}, {"atoms": "Si6–F10", "group": "F", "length_ang": 1.704, "bond_order": 0.5, "charge": -0.62, "hydrogen_bonds_accepted": 1}, {"atoms": "Si6–O11", "group": "OH", "length_ang": 1.66, "bond_order": 0.7, "charge": -0.87, "hydrogen_bonds_accepted": 1}]}], "barrier": {"at_25_C_kJ_per_mol": {"ωB97M-V": 25.2, "PBE0-D3(BJ)": 33.1, "r²SCAN-D4": 28.4, "LC-ωPBE-D3(BJ)": 29.7, "ωB97M-V in C-PCM": 36.4}, "range_over_the_methods_kJ_per_mol": 11.2, "that_range_as_percent_of_ωB97M-V's_barrier": 44, "by_ωB97M-V_it_runs": "from intermediate 3 to saddle 4", "its_parts_by_ωB97M-V_kJ_per_mol": {"energy_in_a_vacuum": 62.8, "the_continuum": -32.6, "zero_point_energy": -3.3, "thermal_enthalpy": 0.0, "minus_T_times_entropy": -1.7}, "the_same_rise_by_the_structures'_B3LYP-D4_kJ_per_mol": 18.1}, "rates": [{"celsius": 25, "barrier_by_ωB97M-V_kJ_per_mol": 25.2, "log10_of_the_rate_per_second_with_1_mol_per_L_of_etchant": {"ωB97M-V": 8.4, "PBE0-D3(BJ)": 7.0, "r²SCAN-D4": 7.8, "LC-ωPBE-D3(BJ)": 7.6, "ωB97M-V in C-PCM": 6.4}}, {"celsius": 80, "barrier_by_ωB97M-V_kJ_per_mol": 36.1, "log10_of_the_rate_per_second_with_1_mol_per_L_of_etchant": {"ωB97M-V": 7.5, "PBE0-D3(BJ)": 7.1, "r²SCAN-D4": 8.7, "LC-ωPBE-D3(BJ)": 6.6, "ωB97M-V in C-PCM": 5.6}}], "net_reaction": {"about": "That bond's reaction with the neutral reagent, between separate molecules in the continuum with no explicit water, each at 1 mol/L but for water, which is pure. Against eight measured equilibria, ωB97M-V's net reactions are 28 kJ/mol (109%) too favourable for the four in which HF replaces a borate's OH, and 6 (47%) off on average for the rest. Against the NBS tables (Wagman et al., J. Phys. Chem. Ref. Data 11, Suppl. 2, 1982), ωB97M-V in SMD hydrates a lone HF 14 kJ/mol (43%) too weakly, and a water 4 kJ/mol (16%) too strongly, which by itself makes the side with HF too high.", "smiles": "F + O[Si](O)(O)O[Si](F)(F)F >> F[Si](F)(F)F + O[Si](O)(O)O", "free_energy_at_25_C_kJ_per_mol": {"ωB97M-V": -12.5, "PBE0-D3(BJ)": -11.0, "r²SCAN-D4": -15.7, "LC-ωPBE-D3(BJ)": -8.5, "CCSD(T)": -12.9, "ωB97M-V in C-PCM": -8.7}, "energy_without_thermal_terms_by_ωB97M-V_kJ_per_mol": -4.9}, "other_saddles_or_held_points": {"about": "These are the structures' own B3LYP-D4 energies, with no thermal terms, above the reactants' complex. None is on the paths above.", "list": [{"between": ["intermediate 3", "an adduct"], "is_a_saddle": true, "energy_kJ_per_mol": -4.5, "changing_bonds_ang": ["O–H 1.25", "O–H 1.17"]}]}, "starts_in_the_search": 9698, "series": ["Si–OSi(OH)₃, with OH or F on the centre, in which what changes is the number of F groups on the centre", "SiF–OSi(OH)₃, with F or OSi(OH)₃ on the centre, in which what changes is the number of OSi(OH)₃ groups on the centre", "SiF₃ bound to another Si through O, in which what changes is the group that leaves", "SiF₃ bound to a glass's dopant through O, in which what changes is the group that leaves", "MF₃–OM(OH)₃, in which what changes is the element M", "MF₃–OSi(OH)₃, in which what changes is the element M", "SiF₃–OSi(OH)₃ with each etchant"], "structures_ang": {"the separate cluster": ["O -0.281 1.280 1.276", "Si -0.908 -0.029 0.536", "O -2.305 0.234 -0.246", "O -1.263 -1.268 1.523", "O 0.275 -0.456 -0.522", "Si 1.671 -0.263 -1.237", "F 1.926 1.240 -1.670", "F 1.758 -1.148 -2.545", "F 2.882 -0.685 -0.307", "H -0.795 1.749 1.951", "H -2.367 0.950 -0.896", "H -0.592 -1.604 2.136"], "the reactants' complex": ["O 1.498 -2.107 1.522", "Si 0.198 -1.282 1.044", "O -0.958 -1.442 2.170", "O -0.291 -1.777 -0.437", "O 0.593 0.315 0.879", "Si 1.013 1.770 1.305", "F 0.111 2.357 2.472", "F 2.496 1.814 1.874", "F 0.976 2.800 0.104", "F -1.924 2.173 0.286", "O 3.127 0.700 -1.148", "O 3.826 -1.207 0.659", "O -1.750 1.138 -1.858", "O 0.714 0.006 -2.306", "O -2.870 -1.193 -0.959", "O -3.106 0.040 1.479", "H 2.402 -1.792 1.219", "H -1.797 -0.933 2.026", "H -1.251 -1.661 -0.670", "H -1.815 1.740 -0.664", "H 3.787 0.813 -1.848", "H 2.293 0.457 -1.616", "H 4.301 -0.745 1.367", "H 3.602 -0.503 -0.006", "H -0.824 0.855 -2.064", "H -2.236 0.290 -1.714", "H 0.799 -0.337 -3.209", "H 0.437 -0.763 -1.755", "H -3.539 -1.808 -1.298", "H -3.198 -0.859 -0.091", "H -3.856 0.232 2.062", "H -2.758 0.909 1.174"], "saddle 1": ["O -0.034 0.656 1.856", "Si -1.227 0.854 0.754", "O -2.571 0.098 1.256", "O -1.636 2.406 0.509", "O -0.670 0.206 -0.647", "Si -0.573 -0.351 -2.120", "F -0.707 0.918 -3.097", "F 0.840 -0.931 -2.550", "F -1.774 -1.257 -2.626", "F -0.344 -2.511 -0.830", "O 0.031 -2.019 2.844", "O -2.112 -2.559 1.123", "O 2.335 0.269 0.625", "O 2.276 1.961 -1.440", "O 1.476 -2.234 0.662", "O -0.005 3.573 -1.322", "H 0.889 0.591 1.496", "H -2.526 -0.894 1.272", "H -1.533 -2.636 0.320", "H 0.651 -2.363 -0.071", "H -0.799 -2.351 2.436", "H -0.044 -1.046 2.748", "H 1.007 -2.220 1.561", "H -2.810 -3.225 1.030", "H 3.176 0.424 1.082", "H 2.336 0.864 -0.177", "H 1.470 2.526 -1.432", "H 2.319 1.583 -2.331", "H 1.857 -1.311 0.555", "H 0.221 4.507 -1.180", "H -0.453 3.552 -2.184", "H -1.069 2.920 -0.119"], "intermediate 1": ["O -1.466 3.414 -0.148", "Si -0.900 1.892 0.064", "O -1.880 1.293 1.214", "O 0.663 1.937 0.559", "O -0.999 0.967 -1.276", "Si -0.540 0.980 -2.857", "F -1.579 1.415 -4.037", "F 0.970 0.491 -3.277", "F -1.066 -0.636 -3.040", "F 0.026 2.573 -2.773", "O 2.458 0.494 -0.739", "O -0.805 -2.331 -0.935", "O 1.645 -1.979 0.182", "O -1.751 -1.417 1.440", "O 0.618 -1.435 2.488", "O 1.251 0.963 3.019", "H -1.537 -1.798 0.548", "H -1.896 0.313 1.336", "H 1.349 1.419 0.039", "H 2.222 -2.753 0.088", "H 2.242 -0.424 -0.450", "H 2.269 0.504 -1.692", "H -1.048 -3.220 -1.236", "H 1.024 1.432 2.175", "H 0.807 -2.191 -0.309", "H 0.866 -0.457 2.741", "H -0.939 -1.740 -1.709", "H -2.485 -1.939 1.801", "H -0.358 -1.443 2.201", "H 1.126 -1.675 1.636", "H -0.974 3.989 -0.752", "H 0.686 1.359 3.701"], "saddle 2": ["O -1.457 3.415 0.228", "Si -0.903 1.873 0.304", "O -1.799 1.195 1.474", "O 0.698 1.852 0.739", "O -1.031 1.063 -1.093", "Si -0.571 1.256 -2.695", "F 0.551 1.253 -3.911", "F -1.956 1.565 -3.501", "F -0.151 2.865 -2.398", "F -0.637 -0.433 -2.870", "O 1.851 0.875 -1.435", "O -0.557 -2.191 -0.806", "O 1.961 -1.547 -0.082", "O -1.901 -1.500 1.454", "O -0.122 -1.306 3.474", "O 1.664 -0.179 2.076", "H -1.478 -1.803 0.610", "H -1.876 0.206 1.487", "H 1.286 1.653 -0.041", "H 2.597 -2.277 -0.133", "H 2.047 -0.028 -1.099", "H 2.621 1.147 -1.956", "H -0.735 -3.072 -1.172", "H 1.255 0.658 1.682", "H 1.075 -1.914 -0.344", "H 1.830 -0.787 1.269", "H -0.680 -1.562 -1.553", "H -2.772 -1.922 1.493", "H -0.827 -1.500 2.804", "H 0.168 -2.167 3.814", "H -1.100 3.953 -0.496", "H 0.950 -0.643 2.675"], "intermediate 2": ["O -2.601 0.477 0.835", "Si -1.130 1.018 1.345", "O -0.772 0.077 2.656", "O -1.174 2.584 1.830", "O -0.146 0.809 0.108", "Si 1.280 1.471 -0.574", "F 2.593 2.105 -1.422", "F 1.637 -0.076 -1.260", "F 2.247 1.133 0.782", "F 0.920 3.029 0.015", "O 0.260 1.870 -2.114", "O 3.058 -1.201 1.907", "O -2.243 -1.456 -1.065", "O 0.216 -2.160 -0.606", "O -1.367 0.143 -3.120", "O 0.571 -2.268 1.859", "H 0.742 -1.356 -0.886", "H -0.189 0.447 3.336", "H -0.559 3.148 1.323", "H -2.518 -0.823 -0.357", "H 0.789 2.200 -2.858", "H -0.373 1.158 -2.483", "H 2.833 -0.365 1.444", "H 1.513 -1.957 1.937", "H -2.942 -2.123 -1.138", "H 0.343 -2.237 0.452", "H 3.682 -1.656 1.320", "H -0.760 -1.943 -0.782", "H -1.729 -0.470 -2.436", "H -0.903 -0.427 -3.753", "H -3.318 0.373 1.480", "H 0.042 -1.525 2.227"], "saddle 3": ["O -0.821 2.752 0.749", "Si -1.359 1.217 0.889", "O -2.494 1.151 2.059", "O -2.032 0.820 -0.541", "O -0.068 0.246 1.251", "Si -0.030 -1.533 1.779", "F -1.723 -1.487 1.820", "F 1.626 -1.505 1.541", "F -0.027 -3.157 2.198", "F 0.099 -1.038 3.376", "O -0.176 -2.028 -0.007", "O 2.021 1.433 1.496", "O 1.314 -0.754 -1.775", "O -2.577 -1.859 -1.079", "O -0.457 1.115 -2.714", "O 3.353 0.633 -0.582", "H -0.342 3.163 1.485", "H -2.674 0.257 2.396", "H -1.486 0.957 -1.359", "H 0.709 -0.093 -2.195", "H 0.420 -1.554 -0.662", "H -1.098 -2.045 -0.410", "H 2.485 1.144 2.299", "H 0.974 0.809 1.391", "H 1.606 -1.338 -2.493", "H 2.656 0.134 -1.078", "H -2.569 -1.995 -2.039", "H -2.589 -0.884 -0.956", "H -0.890 0.922 -3.561", "H -0.084 2.006 -2.814", "H 3.631 1.350 -1.172", "H 2.601 1.160 0.708"], "intermediate 3": ["O -0.805 0.816 3.184", "Si 0.056 1.245 1.875", "O 0.302 2.849 1.735", "O 1.567 0.650 1.885", "O -0.795 0.720 0.534", "Si -2.042 -0.704 0.309", "F -3.121 -1.955 0.090", "F -2.866 -0.104 1.656", "F -2.859 0.302 -0.742", "F -1.047 -1.637 1.302", "O -1.027 -1.270 -1.098", "O -1.144 0.070 -3.404", "O 1.611 -2.040 1.834", "O 0.040 1.789 -1.566", "O 1.500 -1.648 -0.927", "O 2.537 0.926 -0.792", "H -1.694 0.455 2.998", "H -0.461 3.445 1.707", "H 1.675 -0.336 1.946", "H 2.037 -2.621 2.482", "H -0.014 -1.422 -0.988", "H -1.160 -0.812 -1.974", "H -0.647 -0.318 -4.142", "H -2.006 0.322 -3.773", "H 0.652 -2.214 1.890", "H -0.490 1.173 -0.379", "H -0.309 1.270 -2.325", "H 0.999 1.570 -1.501", "H 1.686 -1.930 -0.005", "H 1.935 -0.768 -0.997", "H 3.440 1.214 -0.998", "H 2.451 0.963 0.183"], "saddle 4": ["O -0.053 3.127 2.117", "Si -0.060 1.491 2.010", "O 1.494 1.019 2.201", "O -1.002 0.802 3.163", "O -0.736 1.068 0.594", "Si -2.080 -1.358 0.241", "F -2.978 -2.713 0.094", "F -2.780 -0.599 1.552", "F -3.031 -0.406 -0.752", "F -0.978 -2.026 1.337", "O -0.868 -1.421 -0.929", "O -1.114 -0.046 -3.310", "O 2.568 0.716 -1.278", "O 0.171 1.842 -1.809", "O 1.634 -1.550 -0.584", "O 1.626 -1.724 2.028", "H 0.521 3.552 2.772", "H 1.653 0.048 2.229", "H -1.750 0.278 2.820", "H 3.119 0.662 -2.074", "H 0.602 -1.503 -0.723", "H -1.054 -0.959 -1.778", "H -2.000 0.150 -3.654", "H -0.627 -0.429 -4.057", "H 1.759 1.224 -1.543", "H -0.381 1.396 -0.271", "H 0.027 2.757 -2.097", "H -0.310 1.264 -2.450", "H 1.775 -1.651 0.409", "H 2.036 -0.641 -0.870", "H 0.688 -2.004 2.053", "H 2.127 -2.365 2.557"], "the products' complex": ["O -1.021 0.996 2.907", "Si 0.040 1.719 1.892", "O 0.451 3.183 2.503", "O 1.420 0.840 1.757", "O -0.706 1.957 0.471", "Si -2.164 -1.681 0.014", "F -3.114 -2.989 -0.196", "F -2.520 -0.747 1.324", "F -3.207 -0.746 -0.917", "F -1.143 -2.606 1.017", "O -0.883 -1.379 -0.998", "O -1.095 0.168 -3.226", "O 2.545 0.646 -0.779", "O 0.489 2.000 -1.949", "O 1.637 -1.701 -0.685", "O 1.297 -1.876 1.910", "H -1.607 0.324 2.513", "H 1.029 3.216 3.280", "H 1.371 -0.140 1.889", "H 2.306 0.858 0.153", "H 0.628 -1.607 -0.851", "H -1.056 -0.822 -1.798", "H -1.983 0.464 -3.483", "H -0.732 -0.263 -4.016", "H 1.894 1.171 -1.308", "H -0.221 2.023 -0.390", "H 0.568 2.841 -2.424", "H -0.076 1.414 -2.508", "H 1.693 -1.886 0.302", "H 2.044 -0.736 -0.799", "H 0.381 -2.214 1.814", "H 1.734 -2.427 2.579"]}, "run_times": ["search by a learned potential (OrbMol-v2) plus a model of solvation (32 atoms): 1,594 s on 32 vCPUs (AMD EPYC).", "convergence of saddles, with the descents to their ends, by B3LYP-D4 in C-PCM water, in PySCF, 6 runs (32 atoms): 343 to 3,029 s each on 16 vCPUs (AMD EPYC, Intel Xeon).", "relaxation of the lowest candidates by B3LYP-D4 in C-PCM water, in PySCF, 6 runs (32 atoms): 63 to 721 s each on 16 vCPUs (AMD EPYC).", "vibrations by B3LYP-D4 in C-PCM water, in PySCF, 9 runs (32 atoms): 812 to 1,525 s each on 32 vCPUs (AMD EPYC, Intel Xeon).", "def2-TZVPD single points in PySCF, in four functionals in SMD water, and in ωB97M-V also in C-PCM and a vacuum, 10 runs (32 atoms): 945 to 1,345 s each on 8 vCPUs (AMD EPYC).", "search by a learned potential (OrbMol-v2) plus a model of solvation, 2 runs (12 to 20 atoms): 83 to 680 s each on 16 vCPUs (Intel Xeon).", "relaxation of the lowest candidates by B3LYP-D4 in C-PCM water, in PySCF, 5 runs (2 to 20 atoms): 12 to 435 s each on 4 vCPUs (AMD EPYC, Intel Xeon).", "vibrations by B3LYP-D4 in C-PCM water, in PySCF, 2 runs (12 to 20 atoms): 113 to 299 s each on 16 vCPUs (AMD EPYC, Intel Xeon).", "search by a learned potential (OrbMol-v2) plus a model of solvation, 3 runs (2 to 9 atoms): 11 to 208 s each on 4 vCPUs (AMD EPYC, Intel Xeon).", "vibrations by B3LYP-D4 in C-PCM water, in PySCF, 3 runs (2 to 9 atoms): 7 to 62 s each on 4 vCPUs (AMD EPYC).", "def2-TZVPD single points in PySCF, in four functionals in SMD water, and in ωB97M-V also in C-PCM and a vacuum, 5 runs (2 to 20 atoms): 11 to 288 s each on 4 vCPUs (AMD EPYC, Intel Xeon)."]}